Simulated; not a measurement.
{"formula": "CuAu14Si", "space_group": "Amm2", "property": "orbital make-up of the electronic states", "method": {"name": "r²SCAN, with Löwdin's projections of the states", "program": "our DFT code", "known_error": "In our tests on 61 crystals, our DFT code and VASP agreed within 0.05 eV on a centre and 1 point on a share nine times in ten, but another choice of orbitals often changes a share by 10 to 60% of itself, and typically moves a centre by 0.1 eV, or by 0.3 for an early metal's d and 0.7 for a metal's p."}, "notes": ["Our DFT code projects the states on free atoms' orbitals, made orthogonal by Löwdin's method, and our own script averages over energy, so counts and shares are approximate.", "A shell's centre is the mean energy of the middle 80% of its filled states, over all its element's atoms, and its marks are the means around their 10% and 90% points. Its count includes its share of the bonds, so a formally empty shell has one too.", "Energies are from the Fermi level, and states are counted down to −12 eV, or −17 for Si 3p. A shell may have gaps between its marks, so its centre is a mean and needn't be a level. Weight in a distant band can pull a mark far out, and the centre too.", "Densities of states are of both spins, and are converged to about 5%, except beside narrow peaks and in dips. Those at the Fermi level are averaged over about 0.1 eV, so beside a steep edge they take in its tail.", "These states are calculated without spin–orbit coupling, which would split Au 5d."], "caution": "Some of these results are doubtful; see the notes after them.", "structure": {"cell": {"a": 8.715, "b": 7.111, "c": 8.884}, "sites": [["Cu", "2a", 0, 0, 0], ["Au", "2b", 0.5, 0, 0.0155], ["Au", "2b", 0.5, 0, 0.5485], ["Au", "4c", 0.2379, 0, 0.2123], ["Au", "4c", 0.2703, 0, 0.7811], ["Au", "4d", 0, 0.2109, 0.738], ["Au", "4e", 0.5, 0.2191, 0.2842], ["Au", "8f", 0.2168, 0.2102, 0.4965], ["Si", "2a", 0, 0, 0.4037]], "relaxed_in": "r²SCAN", "starting_structure": "a calculated one from the Alexandria database"}, "values": {"filled_shells": {"Cu 3d": {"electrons_per_atom": 9.8, "centre_eV": -2.3, "lower_mark_eV": -4.0, "upper_mark_eV": -1.7}, "Au 5d": {"electrons_per_atom": 9.7, "centre_eV": -4.48, "lower_mark_eV": -6.5, "upper_mark_eV": -2.4}, "Si 3p": {"electrons_per_atom": 3.0, "centre_eV": -5.27, "lower_mark_eV": -8.0, "upper_mark_eV": -0.7}}, "states_at_the_fermi_level_per_eV_per_atom": 0.3, "mean_states_per_eV_per_atom_in_ranges_from_the_fermi_level": {"−1.5 to 0 eV": 0.31, "−0.3 to 0 eV": 0.28, "0 to 0.3 eV": 0.31, "0 to 1.5 eV": 0.27}, "shares_at_the_fermi_level_percent": {"Au 5d": 28, "Si 3p": 10, "Cu 3d": 2, "the rest": 60}, "states_at_the_fermi_level_per_eV_per_atom_of_its_element": {"Cu 3d": 0.086, "Au 5d": 0.093, "Si 3p": 0.49}}, "ground_state": {"method": "r²SCAN", "program": "our DFT code", "energy_above_hull_meV_per_atom": 50, "magnetic_order": "none"}, "notes_on_the_results": {"notes": ["Within 1.5 eV of the Fermi level the density of states, per eV and atom and averaged over about 0.1 eV, is highest (0.36) at the lower end of that range. Within 1.5 eV of the Fermi level it is lowest (0.22) at +1.20 eV.", "The rest of the states lies in shells that aren't named, such as most elements' outer s, or in no orbital, as between the atoms. At the Fermi level it is so large that the named shells are a poor description. Most metals' empty p shells aren't projected on, so their neighbours' counts and shares take in part of that weight."]}, "run_times": {"this_property": ["Our DFT code, r²SCAN single point with density of states (16 atoms, 196 k-points, 1,152-point k-mesh for the density of states): 3.8 min on 16 vCPUs (Intel Xeon)."]}}